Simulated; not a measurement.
{"formula": "Hf4MnRu5", "space_group": "P4/mmm", "property": "Bader charges", "method": {"name": "r²SCAN, with Bader's analysis of the density", "program": "our DFT code", "known_error": "In our tests on over 100 crystals, our DFT code's and VASP's mean charges of an element differed by 0.01 e in the median, and by about 0.3 e at most, in perchlorates, where our DFT code's match a calculation with all the electrons."}, "notes": ["Sites are numbered by element in the order of the structure's list, and are given only where an element's atoms differ by 0.05 e or more.", "A Bader charge is not an oxidation state: in a salt it's usually smaller, and in an alloy it also counts how the atoms share the space.", "Our own script averages the atoms' charges, and gives any maximum of the density on a bond between two like atoms of a non-metal or metalloid to those atoms.", "Electrons between the atoms, as in an electride, count as an atom's unless the density has a maximum there.", "The values leave out spin–orbit coupling.", "The remaining notes are on the crystal's structure and ground state.", "A non-collinear magnetic order, of which none was calculated, may be lower.", "r²SCAN can give a metal moments that are too large, or that the real one lacks, and can choose the wrong order."], "values": {"mean_charges_e": {"Hf": 1.58, "Mn": 0.66, "Ru": -1.39}, "charges_of_unlike_sites_e": {"Ru1": -1.54, "Ru2": -1.19, "Ru3": -1.53}, "mean_basin_volumes_Å3": {"Hf": 12.7, "Mn": 11.4, "Ru": 20.2}}, "structure": {"cell": {"a": 3.212, "c": 15.785}, "sites": [["Hf", "2g", 0, 0, 0.1897], ["Hf", "2g", 0, 0, 0.3965], ["Mn", "1a", 0, 0, 0], ["Ru", "1d", 0.5, 0.5, 0.5], ["Ru", "2h", 0.5, 0.5, 0.0935], ["Ru", "2h", 0.5, 0.5, 0.2966]], "relaxed_in": "r²SCAN", "starting_structure": "a calculated one from the Alexandria database"}, "ground_state": {"method": "r²SCAN", "program": "our DFT code", "energy_above_hull_meV_per_atom": 20, "magnetic_order": "antiferromagnetic"}, "run_times": {"this_property": ["Our DFT code, r²SCAN single point with Bader charges (40 atoms, 128 k-points, spin-polarised): 3.0 min on 16 vCPUs (AMD EPYC)."]}}